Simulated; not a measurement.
{"formula": "Cu3MnGa2Se6", "space_group": "Fdd2", "property": "band gap", "method": {"name": "HSE06, without phonons or spin–orbit coupling", "program": "dft", "known_error": "In our tests HSE06 and r²SCAN disagreed on which magnets are half-metals, as on Co₂MnSi and Co₂FeSi, and we have no test of one spin's gap against measurement."}, "notes": ["HSE06 exaggerates a metal's splitting of the spins, and can make a half-metal of one that really has no such gap, or no moments.", "The calculation keeps the crystal's symmetry, so it could miss a gap that needs orbitals or charges to order, or atoms to pair.", "The remaining notes are on the crystal's structure and ground state.", "Without a U, r²SCAN can turn an insulating sulfide or selenide with moments into a metal, as r²SCAN did GaV₄S₈ in our tests, though most such metals had no gap in HSE06 either.", "r²SCAN can give a metal moments that are too large, or that the real one lacks, and can choose the wrong order."], "values": {"band_gap_eV": 0.0, "gap_of_one_spin_eV": 2.09}, "structure": {"cell": {"a": 7.912, "b": 23.808, "c": 11.204}, "sites": [["Cu", "8a", 0, 0, 0], ["Cu", "16b", 0.0024, 0.168, 0.4978], ["Mn", "8a", 0, 0, 0.4983], ["Ga", "16b", 0.0054, 0.3343, 0.4984], ["Se", "16b", 0.0008, 0.0821, 0.8719], ["Se", "16b", 0.0037, 0.4136, 0.8732], ["Se", "16b", 0.0064, 0.2506, 0.3766]], "relaxed_in": "r²SCAN", "starting_structure": "a calculated one from the Materials Project"}, "ground_state": {"method": "r²SCAN", "program": "dft", "energy_above_hull_meV_per_atom": 5, "band_gap_eV": 0.0, "magnetic_order": "ferromagnetic"}, "notes_on_the_results": {"notes": ["It is a half-metal in HSE06: the minority spin has a gap of 2.09 eV, with the Fermi level about 0.2 eV above the gap's lower edge.", "In r²SCAN it is a half-metal too.", "The remaining notes are on the crystal's structure and ground state.", "The ground state's Fermi level lies about 0.6 eV below a gap of about 0.6 eV, with 2 holes between them for every 24 atoms."]}, "run_times": {"this_property": ["HSE06 single point with band energies, 2 runs (24 atoms, 32 k-points, bands at 8 k-points, spin-polarised): 2.4 to 4.8 min each on 32 vCPUs.", "PBEsol+U single point, 2 runs (24 atoms, 9 k-points, spin-polarised): 22 to 43 s each on 4 vCPUs (Intel Xeon).", "PBEsol+U search for the lowest filling of the orbitals (24 atoms, 9 k-points, spin-polarised, light settings): 75 s on 4 vCPUs (Intel Xeon).", "Together these used 4.0 vCPU-hours."]}}